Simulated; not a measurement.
{"subject": "Diffusion of one Rh adatom at a B step (with a triangular microfacet) of Pt(111)", "series": ["Adatoms at a B step (with a triangular microfacet) of Pt(111), in which the adatom changes", "Rh adatoms at a B step (with a triangular microfacet) of metals' close-packed faces, in which the substrate's metal changes"], "substrate": "The cell has Pt₉₆ and one adatom, in 11.08 × 13.00 Å at 90°, and is 25.1 Å high. It was cut from the fcc crystal (a = 3.918 Å in PBEsol), with close-packed rows along x, and its lowest 48 atoms are held. The slab is the vicinal (3 3 2) face, whose straight steps have no kinks and lie only five or six rows apart. The clean slab was relaxed in each semilocal method, also from one random shake, which found nothing lower by over 0.02 eV. No other reconstruction was tried, whatever the real face does.", "method": {"PBEsol": "Plane-wave PAW in the DFT code, with a cutoff of 420 eV (the middle of a smooth one), 3 × 3 k-points centred on Γ, Gaussian smearing of 0.15 eV extrapolated to zero, and a dipole correction. Spin is collinear, with a free moment. Each site and saddle is converged to 0.03 eV/Å on DFT's own forces, and each saddle's DFT curvature along its path is negative or nearly zero, unless a doubt says otherwise. Forces had an SCF tolerance of 1e-6 eV an atom, which is looser than the default. Each energy had the default, and the program's search for lower electronic states. In a magnetic slab that search keeps the order of the slab's moments.", "r²SCAN+rVV10": "Converged in the same way at its own lattice constant (+0.2%), with a cutoff of 570 eV. Its points began at PBEsol's, and it had no search of its own for other sites or paths.", "RPBE": "Converged in the same way at its own lattice constant (+1.9%), with a cutoff of 420 eV. Its points began at PBEsol's, and it had no search of its own for other sites or paths.", "search": "The learned potential PET-MAD-S v1.6.0, corrected to this case's 32 PBEsol points, proposed the structures. From 18 unlike places it found 5 sites and traced 3 paths between sites, and 3 exchanges with one surface atom, of which DFT followed the lowest if it came within about 0.6 eV of the hops. Every energy here is DFT's, but which sites a saddle joins, and the stability of each point in other directions, rest on that corrected potential.", "left_out": "The energies have no zero-point or thermal part, and no spin–orbit coupling. The cell is neutral, and the surface has no defects but those named."}, "known_errors": ["Against 5 measured barriers along steps, r²SCAN+rVV10's median error is 35% (0.27 eV), and against 10 measured Ehrlich–Schwoebel barriers it is 0.15 eV (120% of their mean size), with 0.68 eV the worst. PBEsol's are 39% and 136%, and RPBE's 30% and 98%. Always guessing the median measured value would err by 18% and 0.05 eV (44%), so both miss our marks. It was noticed afterwards that one measured descent probably counts from a trap at the step's brink. Counted so, r²SCAN+rVV10's median error falls to 0.10 eV (85%), which still misses. Real steps have kinks, at which descent can be easier. On flat faces, mostly of metals, r²SCAN+rVV10's barriers have a median error of 26% against 87 measurements, which misses our mark of 20%.", "Against 26 measured adsorption energies of metal atoms, nearly all on metals, r²SCAN+rVV10's median error is 26% (0.53 eV; always guessing the measured median gives 15%), and it binds too strongly in 21. That misses our mark of 10%.", "A harder search from other starts, begun on another potential, was made for 7 random cases of this sort (1 slower one had not ended, and may do worse). It changed none of 27 barriers by over 0.03 eV, and 1 more had a value in only one of the searches. Rearranged structures are only met by chance, and it met one over 0.1 eV below the usual search's lowest in none of those cases.", "In 4 random cases at steps, one more layer with a finer k-mesh and more vacuum changed barriers by a mean of 0.02 eV (4% of their mean size) and at most 0.05 eV, and adsorption energies by a mean of 0.01 eV (1% or less of their mean size) and at most 0.01 eV. It changed one case's Ehrlich–Schwoebel barriers by more, from +0.09 to -0.06 eV by a hop, and from -0.07 to -0.16 by exchange. Wider terraces weren't tried. "], "meanings": "An adsorption energy is from the clean slab and the free atom, and is negative where the atom binds. The terrace's hop runs along the step, between the first and second rows behind the edge's own. A barrier for descending counts from the lowest site at the brink, or from the terrace's if the brink has none. An Ehrlich–Schwoebel barrier is the descent's saddle less that of the terrace's hop. In an exchange the adatom takes the place of an atom of the edge, and pushes it out to the step's foot. Exchange on the terrace and along the foot isn't covered, though on some (100) faces it is the terrace's easier move.", "doubts": ["Some of these results are doubtful; see the notes after them."], "energies_eV": {"barrier for hopping on the terrace": {"PBEsol": 0.257, "r²SCAN+rVV10": 0.199, "RPBE": 0.239}, "barrier for hopping along the step's foot": {"PBEsol": 0.579, "r²SCAN+rVV10": 0.48, "RPBE": 0.419}, "barrier for descending by a hop": {"PBEsol": 0.742, "r²SCAN+rVV10": 0.631, "RPBE": 0.616}, "Ehrlich–Schwoebel barrier, by a hop": {"PBEsol": 0.291}, "barrier for descending by exchange": {"PBEsol": 0.573, "r²SCAN+rVV10": 0.488, "RPBE": 0.566}, "Ehrlich–Schwoebel barrier, by exchange": {"PBEsol": 0.122}, "energy at the step's foot, from the terrace": {"PBEsol": -0.932, "RPBE": -0.637}, "adsorption energy at the step's foot": {"PBEsol": -5.656, "r²SCAN+rVV10": -4.935, "RPBE": -4.097}}, "agreement_between_methods": ["The barrier for hopping along the step's foot spans 0.160 eV among these 3 methods, or 32% of their mean size.", "The adsorption energy at the step's foot spans 1.559 eV among these 3 methods, or 32% of their mean size.", "Of descent by a hop and descent by exchange, descent by exchange is lower in PBEsol, r²SCAN+rVV10 and RPBE.", "They agree on the sign of each energy that more than one of them gives."], "rates_per_second": {"about": "At 25, 100, 250 and 400 °C, for crossing one copy of that saddle from the site that its barrier counts from, by transition-state theory with no tunnelling or recrossing. Every method takes PBEsol's prefactors, which treat the adatom alone, on a held slab, as a quantum harmonic oscillator. The prefactors haven't been checked against measurements, and an error of 0.1 eV in a barrier changes a rate 49-fold at 25 °C and 5.6-fold at 400 °C.", "hopping on the terrace": {"prefactor": "2.6e12, 2.6e12, 2.6e12, 2.6e12 (from vibrations of 2.9, 3.6 and 6.0 THz at the site, and 4.2 and 5.7 THz across the saddle)", "PBEsol": "1.2e8, 8.7e8, 8.6e9, 3.0e10", "r²SCAN+rVV10": "1.1e9, 5.3e9, 3.1e10, 8.3e10", "RPBE": "2.3e8, 1.5e9, 1.3e10, 4.2e10", "fastest_over_slowest": "9.6, 6.1, 3.6, 2.7"}, "hopping along the step's foot": {"prefactor": "1.8e12, 1.8e12, 1.8e12, 1.8e12 (from vibrations of 2.2, 3.8 and 5.4 THz at the site, and 4.9 and 5.2 THz across the saddle)", "PBEsol": "2.9e2, 2.7e4, 4.7e6, 8.1e7", "r²SCAN+rVV10": "1.4e4, 5.8e5, 4.2e7, 4.5e8", "RPBE": "1.5e5, 3.9e6, 1.6e8, 1.3e9", "fastest_over_slowest": "5.1e2, 1.4e2, 35, 16"}, "descending by a hop": {"prefactor": "2.8e12, 2.8e12, 2.8e12, 2.8e12 (from vibrations of 3.1, 3.7 and 6.0 THz at the site, and 4.6 and 5.4 THz across the saddle)", "PBEsol": "8.1e-1, 2.7e2, 2.0e5, 7.8e6", "r²SCAN+rVV10": "6.1e1, 8.5e3, 2.3e6, 5.3e7", "RPBE": "1.1e2, 1.4e4, 3.3e6, 6.9e7", "fastest_over_slowest": "1.3e2, 50, 16, 8.8"}, "descending by exchange": {"prefactor": "2.6e12, 2.6e12, 2.6e12, 2.6e12 (assumed to be that for hopping on the terrace, so these rates may be tenfold off or more)", "PBEsol": "5.3e2, 4.7e4, 7.7e6, 1.3e8", "r²SCAN+rVV10": "1.4e4, 6.6e5, 5.1e7, 5.7e8", "RPBE": "7.0e2, 5.8e4, 9.0e6, 1.5e8", "fastest_over_slowest": "27, 14, 6.6, 4.3"}}, "sites_and_saddles_in_PBEsol": {"terrace site": {"nearest_neighbours_A": "2 Pt at 2.48, 1 Pt at 2.52", "distance_beyond_the_edge's_row_A": -2.88, "height_over_the_edge's_row_A": 2.0, "most_displaced_atom_of_the_slab": "Pt, by 0.13 Å", "adatom's_Bader_charge_e": 0.2, "adatom's_Hirshfeld_moment_muB": 0.0, "change_in_the_work_function_eV": -0.45, "atoms_around_the_adatom_A": "Rh 0.00 0.00 0.00; Pt -1.51 0.94 -1.73; Pt 1.51 0.94 -1.73; Pt 0.00 -1.41 -2.08; Pt 0.00 3.15 -1.46; Pt 2.79 -1.40 -2.12; Pt -2.79 -1.40 -2.12"}, "saddle on the terrace": {"energy_over_the_terrace_site_eV": 0.257, "nearest_neighbours_A": "2 Pt at 2.43, 1 Pt at 2.84", "distance_beyond_the_edge's_row_A": -3.42, "height_over_the_edge's_row_A": 1.97, "most_displaced_atom_of_the_slab": "Pt, by 0.22 Å", "adatom's_Bader_charge_e": 0.21, "adatom's_Hirshfeld_moment_muB": 0.44, "cell's_moment_muB": 0.68, "change_in_the_work_function_eV": -0.4, "adatom's_rough_share_of_the_motion_along_the_path": 0.9, "atoms_around_the_adatom_A": "Rh 0.00 0.00 0.00; Pt -0.85 -0.96 -2.06; Pt 0.75 1.61 -1.67; Pt 1.96 -0.83 -1.87; Pt -2.08 1.38 -1.52; Pt 0.63 -3.16 -2.39; Pt -0.78 3.75 -1.34; Pt 3.46 1.45 -1.61; Pt 0.63 0.37 -4.10; Pt -3.57 -0.87 -2.00"}, "site at the brink": {"energy_over_the_terrace_site_eV": -0.194, "nearest_neighbours_A": "2 Pt at 2.46, 1 Pt at 2.50", "distance_beyond_the_edge's_row_A": -0.55, "height_over_the_edge's_row_A": 1.9, "most_displaced_atom_of_the_slab": "Pt, by 0.17 Å", "adatom's_Bader_charge_e": 0.15, "adatom's_Hirshfeld_moment_muB": 0.0, "change_in_the_work_function_eV": -0.41, "atoms_around_the_adatom_A": "Rh 0.00 0.00 0.00; Pt 1.53 0.91 -1.70; Pt -1.53 0.91 -1.70; Pt 0.00 -1.45 -2.04; Pt 2.78 -1.43 -2.04; Pt -2.79 -1.43 -2.04"}, "saddle of the descent by a hop": {"energy_over_the_terrace_site_eV": 0.548, "nearest_neighbours_A": "2 Pt at 2.39", "distance_beyond_the_edge's_row_A": 1.02, "height_over_the_edge's_row_A": 1.54, "most_displaced_atom_of_the_slab": "Pt, by 0.24 Å", "adatom's_Hirshfeld_moment_muB": 0.65, "cell's_moment_muB": 1.07, "change_in_the_work_function_eV": -0.4, "adatom's_rough_share_of_the_motion_along_the_path": 0.97, "atoms_around_the_adatom_A": "Rh 0.00 0.00 0.00; Pt 1.61 -0.69 -1.62; Pt -1.61 -0.69 -1.62; Pt 0.00 0.76 -3.34; Pt 0.00 -2.90 -1.97; Pt 2.79 0.82 -3.46; Pt -2.79 0.82 -3.46; Pt 2.79 -3.01 -1.97; Pt -2.79 -3.01 -1.97"}, "saddle of the descent by exchange": {"energy_over_the_terrace_site_eV": 0.379, "nearest_neighbours_A": "1 Pt at 2.37, 1 Pt at 2.49, 1 Pt at 2.50", "distance_beyond_the_edge's_row_A": -0.8, "height_over_the_edge's_row_A": 1.5, "most_displaced_atom_of_the_slab": "Pt, by 0.98 Å, with its neighbours 1 Rh at 2.37, 2 Pt at 2.55 Å", "adatom's_Hirshfeld_moment_muB": 0.0, "change_in_the_work_function_eV": -0.24, "adatom's_rough_share_of_the_motion_along_the_path": 0.33, "atoms_around_the_adatom_A": "Rh 0.00 0.00 0.00; Pt -0.05 2.03 -1.24; Pt 1.40 -1.30 -1.60; Pt -1.45 -1.28 -1.59; Pt 2.65 1.06 -1.28; Pt -2.73 1.07 -1.29; Pt -0.04 0.17 -3.57; Pt -0.04 -3.55 -2.01"}, "site at the step's foot": {"energy_over_the_terrace_site_eV": -0.932, "nearest_neighbours_A": "1 Pt at 2.53, 2 Pt at 2.62, 2 Pt at 2.65", "distance_beyond_the_edge's_row_A": 2.36, "height_over_the_edge's_row_A": -0.05, "most_displaced_atom_of_the_slab": "Pt, by 0.28 Å", "adatom's_Hirshfeld_moment_muB": 0.0, "change_in_the_work_function_eV": -0.1, "atoms_around_the_adatom_A": "Rh 0.00 0.00 0.00; Pt 0.00 -0.87 -2.37; Pt -1.38 -2.19 -0.34; Pt 1.38 -2.19 -0.34; Pt -1.39 1.51 -1.67; Pt 1.39 1.51 -1.67; Pt -2.79 -0.77 -2.15; Pt 2.79 -0.77 -2.15; Pt 0.00 3.83 -1.38"}, "saddle along the step's foot": {"energy_over_the_terrace_site_eV": -0.353, "nearest_neighbours_A": "1 Pt at 2.44, 1 Pt at 2.48, 2 Pt at 2.68", "distance_beyond_the_edge's_row_A": 2.33, "height_over_the_edge's_row_A": -0.01, "most_displaced_atom_of_the_slab": "Pt, by 0.17 Å", "adatom's_Bader_charge_e": 0.23, "adatom's_Hirshfeld_moment_muB": 0.54, "cell's_moment_muB": 0.97, "change_in_the_work_function_eV": -0.18, "adatom's_rough_share_of_the_motion_along_the_path": 0.86, "atoms_around_the_adatom_A": "Rh 0.00 0.00 0.00; Pt 0.00 -2.43 -0.28; Pt 0.00 1.63 -1.87; Pt -1.39 -0.77 -2.15; Pt 1.40 -0.77 -2.15; Pt -2.76 -2.31 -0.37; Pt 2.77 -2.31 -0.37; Pt -2.78 1.55 -1.81; Pt 2.78 1.55 -1.81"}}, "clean_surface": {"work_function_eV": {"PBEsol": 5.6, "r²SCAN+rVV10": 5.59, "RPBE": 5.34}, "largest_Hirshfeld_moment_of_an_atom_muB": {"PBEsol": 0.0, "r²SCAN+rVV10": 0.35, "RPBE": 0.0}}, "free_atom": {"moment_muB": {"PBEsol": 3.0, "r²SCAN+rVV10": 3.0, "RPBE": 3.0}}, "notes_on_the_results": {"doubts": ["For the clean slab, the program warned in RPBE that it couldn't rule out a lower magnetic state.", "The methods give the adatom unlike spins at its lowest site, with 0.0 μB in PBEsol, 1.3 μB in r²SCAN+rVV10 and 0.7 μB in RPBE.", "The clean slab is magnetic in r²SCAN+rVV10 (up to 0.35 μB on an atom), but not in PBEsol and RPBE. That magnetism may be an error of the functional, which its values then carry."]}, "run_times": ["r²SCAN+rVV10 relaxation of a bulk metal in the DFT code (1 atoms): 10 s on 8 vCPUs (AMD EPYC).", "r²SCAN+rVV10 relaxation of a clean slab (96 atoms): 3,255 s on 16 vCPUs (AMD EPYC).", "PBEsol relaxation of a bulk metal in the DFT code (1 atoms): 7 s on 8 vCPUs (AMD EPYC).", "PBEsol relaxation of a clean slab, 2 runs (96 atoms): 137 to 415 s each on 16 vCPUs (AMD EPYC).", "search for sites and paths on the learned potential PET-MAD-S v1.6.0 (97 atoms): 269 s on 8 vCPUs (Intel Xeon).", "PBEsol single points that steer the search in the DFT code, 8 runs (97 atoms): 14 to 26 s each on one H100.", "search for sites and paths on the learned potential PET-MAD-S v1.6.0, corrected to the DFT points so far, 4 runs (97 atoms): 242 to 534 s each on 8 vCPUs (AMD EPYC, Intel Xeon).", "PBEsol points that settle a minimum, and its search for lower states, in the DFT code, 3 runs (97 atoms): 46 to 53 s each on one H100.", "PBEsol points that settle a saddle, and its search for lower states, in the DFT code, 4 runs (97 atoms): 44 to 67 s each on one H100.", "PBEsol single point of a clean slab, with the search for lower states, in the DFT code (96 atoms): 382 s on 16 vCPUs (AMD EPYC).", "PBEsol states of a free atom in the DFT code (1 atoms): 15 s on 8 vCPUs (AMD EPYC).", "PBEsol single points for the adatom's vibrations in the DFT code, 6 runs (97 atoms): 25 to 50 s each on one H100.", "r²SCAN+rVV10 single point of a clean slab, with the search for lower states, in the DFT code (96 atoms): 2,962 s on 16 vCPUs (AMD EPYC).", "r²SCAN+rVV10 states of a free atom in the DFT code (1 atoms): 56 s on 8 vCPUs (AMD EPYC).", "r²SCAN+rVV10 points that settle a minimum, and its search for lower states, in the DFT code, 3 runs (97 atoms): 92 to 106 s each on one H100.", "r²SCAN+rVV10 points that settle a saddle, and its search for lower states, in the DFT code, 4 runs (97 atoms): 96 to 127 s each on one H100.", "RPBE relaxation of a bulk metal in the DFT code (1 atoms): 8 s on 8 vCPUs (AMD EPYC).", "RPBE relaxation of a clean slab, 2 runs (96 atoms): 187 to 917 s each on 16 vCPUs (AMD EPYC).", "RPBE single point of a clean slab, with the search for lower states, in the DFT code (96 atoms): 1,098 s on 16 vCPUs (AMD EPYC).", "RPBE states of a free atom in the DFT code (1 atoms): 13 s on 8 vCPUs (AMD EPYC).", "RPBE points that settle a minimum, and its search for lower states, in the DFT code, 3 runs (97 atoms): 59 to 72 s each on one H100.", "RPBE points that settle a saddle, and its search for lower states, in the DFT code, 4 runs (97 atoms): 43 to 78 s each on one H100."]}